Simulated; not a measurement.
{"formula": "Ca2RhIr3Ge4", "space_group": "P-4m2", "property": "electric field gradients and quadrupole couplings", "method": {"name": "r²SCAN", "program": "dft", "known_error": "These runs use's own PAW data, which differ from the ground state's."}, "notes": ["The gradients are for atoms at rest. Vzz is the tensor's principal value of largest size. A coupling is the size of eQVzz/h, for the isotope's tabulated quadrupole moment Q (Stone, IAEA, INDC(NDS)-0833, 2021). A site's number counts its element's sites in the structure's order.", "Spin–orbit coupling is left out, which can move the gradients at and beside Ir. In our tests it moved some heavy elements' by next to nothing, and Bi's in Bi₂Se₃ by over half."], "caution": "Some of these results are doubtful; see the notes after them.", "structure": {"cell": {"a": 4.21, "c": 10.124}, "sites": [["Ca", "2g", 0, 0.5, 0.2494], ["Rh", "1a", 0, 0, 0], ["Ir", "1b", 0.5, 0.5, 0], ["Ir", "2g", 0, 0.5, 0.6294], ["Ge", "1c", 0.5, 0.5, 0.5], ["Ge", "1d", 0, 0, 0.5], ["Ge", "2g", 0, 0.5, 0.8724]], "relaxed_in": "r²SCAN", "starting_structure": "a calculated one from the Alexandria database"}, "values": {"sites": {"Ca": {"Vzz_1e21_V_per_m2": 0.97, "asymmetry": 0.26, "isotope": "43Ca", "quadrupole_coupling_size_MHz": 0.956, "highest_NQR_line_MHz": 0.203}, "Rh": {"Vzz_1e21_V_per_m2": 3.4, "asymmetry": 0.0}, "Ir1": {"Vzz_1e21_V_per_m2": 15.1, "asymmetry": 0.0, "Vzz_axis": "along c", "isotope": "191Ir", "quadrupole_coupling_size_MHz": 297, "highest_NQR_line_MHz": 149}, "Ir2": {"Vzz_1e21_V_per_m2": -12.0, "asymmetry": 0.01, "Vzz_axis": "along c (towards a neighbouring Ge)", "isotope": "191Ir", "quadrupole_coupling_size_MHz": 236, "highest_NQR_line_MHz": 118}, "Ge1": {"Vzz_1e21_V_per_m2": -5.65, "asymmetry": 0.0, "isotope": "73Ge", "quadrupole_coupling_size_MHz": 26.8, "highest_NQR_line_MHz": 4.46}, "Ge2": {"Vzz_1e21_V_per_m2": -5.21, "asymmetry": 0.0, "isotope": "73Ge", "quadrupole_coupling_size_MHz": 24.7, "highest_NQR_line_MHz": 4.12}, "Ge3": {"Vzz_1e21_V_per_m2": -5.52, "asymmetry": 0.43, "isotope": "73Ge", "quadrupole_coupling_size_MHz": 26.1, "highest_NQR_line_MHz": 4.29}}}, "ground_state": {"method": "r²SCAN", "program": "dft", "energy_above_hull_meV_per_atom": 44, "magnetic_order": "none"}, "notes_on_the_results": {"notes": ["By Löwdin's projections in the DFT code, Ir1's d orbitals hold 8.13 electrons, and dxy + dx²−y² − (dxz + dyz)/2 − dz² is −0.22, with z along the axis of Vzz; Ir2's d orbitals hold 8.18 electrons, and dxy + dx²−y² − (dxz + dyz)/2 − dz² is +0.01, with z along the axis of Vzz. These counts move charge from anions to cations, so they compare only between sites with like neighbours, and to about 0.03 electron. A positive imbalance makes Vzz more positive, but uneven p orbitals, which aren't counted, often outweigh it.", "The gradient at Ir1 and Ir2 is less sure than the known error says.", "At Ca, Rh, Ge1, Ge2 and Ge3, a coarser mesh of k-points may change the gradient by up to a quarter, or by 0.04 × 10²¹ V/m² where it is small."]}, "run_times": {"this_property": ["r²SCAN single point with electric field gradients (10 atoms, 2,250 k-points): 92 s on 4 vCPUs (Intel Xeon).", "r²SCAN single point with electric field gradients on a coarser k-mesh as a check (10 atoms, 1,024 k-points): 67 s on 4 vCPUs (Intel Xeon).", "r²SCAN single point (10 atoms, 486 k-points): 34 s on 4 vCPUs (AMD EPYC).", "Together these used 13 vCPU-minutes."]}}